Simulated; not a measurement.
{"formula": "MgFeNpO6", "space_group": "P-31c", "property": "relaxed structure and formation energy", "method": {"name": "r²SCAN+U (U = 2.5 eV on Fe and 1 eV on Np)", "program": "dft", "known_error": "On 18 oxides and halides of Np and Pu in our tests, each left out of the fit of its elements' energies, it missed measured formation enthalpies by 0.04 eV per atom on average, but, partly against estimated enthalpies, it put some halides 0.05 to 0.27 too low."}, "notes": ["A learned potential took the relaxation's first steps, and DFT finished it. No distortion of lower symmetry was looked for, except any that an order of spins or orbitals brings, so the crystal may be unstable against one.", "The values with spin–orbit coupling rest on a further run, with no atom moved and the spins started along c. All the others leave it out.", "The hull is built from a list of measured and predicted phases of these elements, in the same method. Most of those were relaxed by a learned potential and then loosely by DFT, which in a few left the potential's cell as it was.", "The energies of the metals with a U, and of O₂, F₂ and Cl₂, each have a shift that is fitted to measured formation enthalpies.", "The formation energy is relative to hcp Mg, Fe's fitted energy, Np's fitted energy and O₂'s fitted energy.", "Our list of phases has no other structure of this formula, so none was compared.", "Neptunium has no stable isotope, so this crystal is radioactive.", "Its gap is called direct or indirect in the zone of the magnetic cell, which is twice as large as the crystal's primitive cell and folds its bands.", "The formation energy isn't corrected for spin–orbit coupling.", "In our tests on oxides, the gap in r²SCAN with a U missed measured ones by 0.5 eV on average, and was about as often too wide as too narrow.", "With spin–orbit coupling a gap in r²SCAN+U is usually too narrow, so it needn't be nearer the real one than the gap without.", "r²SCAN+U can choose the wrong magnetic order, or give one to a crystal that really has none."], "caution": "Some of these results are doubtful; see the notes after them.", "structure": {"cell": {"a": 5.204, "c": 8.788}, "sites": [["Mg", "2c", "1/3", "2/3", 0.25], ["Fe", "2b", 0, 0, 0], ["Np", "2d", "2/3", "1/3", 0.25], ["O", "12i", 0.0092, 0.3352, 0.6283]], "relaxed_in": "r²SCAN+U (U = 2.5 eV on Fe and 1 eV on Np)", "before_relaxation": {"source": "a calculated one from the Alexandria database", "space_group": "P-31c", "cell": {"a": 5.255, "c": 8.898}, "sites": [["Mg", "2c", "1/3", "2/3", 0.25], ["Fe", "2b", 0, 0, 0], ["Np", "2d", "2/3", "1/3", 0.25], ["O", "12i", 0.0107, 0.3357, 0.6286]]}}, "values": {"formation_energy_eV_per_atom": -2.28, "energy_above_hull_meV_per_atom": 176, "band_gap_eV": 1.34, "gap_is_direct": false, "least_direct_gap_eV": 1.36, "density_g_per_cm3": 6.66, "volume_Å3_per_atom": 11.45, "magnetic_order": "antiferromagnetic", "kind_of_order_is_decided_in_this_method": true, "net_moment_μB_per_formula_unit": 0.0, "band_gap_with_spin_orbit_eV": 1.11, "dimensions_of_bonding": 3, "is_polar": false, "nearest_neighbours_Å": {"Np–O": 2.01, "Fe–O": 2.06, "Mg–O": 2.07}, "neighbours": {"Mg": "6 O at 2.07 Å [MgO₆ octahedron, angles 84 to 96°]", "Fe": "6 O at 2.06 Å [FeO₆ octahedron]", "Np": "6 O at 2.01 Å [NpO₆ octahedron, angles 84 to 94°]", "O": "1 Np at 2.01 Å, 1 Fe at 2.06 Å and 1 Mg at 2.07 Å"}, "shortest_distances_of_other_pairs_Å": {"Mg–Np": 3.0, "Mg–Fe": 3.72, "Fe–Np": 3.72}, "lowest_mixture_of_other_formulas": [{"formula": "MgNpO4", "space_group": "Cmmm", "share_of_atoms": 0.667, "formation_energy_eV_per_atom": -2.975, "structure_is_by_analogy": true}, {"formula": "Fe2O3", "space_group": "R-3c", "share_of_atoms": 0.278, "formation_energy_eV_per_atom": -1.703, "structure_is_from": "the Materials Project"}, {"formula": "O2", "share_of_atoms": 0.056}], "energy_above_that_mixture_meV_per_atom": 176}, "notes_on_the_results": {"notes": ["Through its 6 O, Mg shares edges with 3 Np, and corners with 6 Fe. Through its 6 O, Fe shares corners with 6 Mg and 6 Np. Through its 6 O, Np shares edges with 3 Mg, and corners with 6 Fe.", "A non-collinear magnetic order, of which none was calculated, is likely to be lower.", "Occupations of the d and f shells' natural orbitals, out of 1 for each spin, with U = 2.5 eV on Fe and 1 eV on Np: Fe, majority 1.00 × 2, 0.99, 0.98 × 2 and minority 0.25 × 2, 0.10, 0.07 × 2; Np, 0.41, 0.39, 0.36, 0.22, 0.21, 0.19, 0.01 in both spins.", "Its band edges weren't searched for again with spin–orbit coupling, so its gap with that may be too wide."]}, "run_times": {"relaxation_and_ground_state": ["The learned potential PET-OMat, first guess at the structure, which DFT may not use (18 atoms): 8 s on 4 vCPUs (Intel Xeon).", "r²SCAN+U single point, 7 runs: from 13 s (18 atoms, 48 k-points, light settings) to 55 s (36 atoms, 32 k-points, spin-polarised, light settings) on 4 vCPUs (Intel Xeon), summing to 3.7 min.", "r²SCAN+U single point, 8 runs (spin-polarised): from 17 s (36 atoms, 24 k-points, light settings) to 1.7 min (36 atoms, 96 k-points) on 16 vCPUs (Intel Xeon), summing to 5.1 min.", "r²SCAN+U relaxation (18 atoms, 48 k-points, spin-polarised, 6 steps): 43 s on 16 vCPUs (Intel Xeon).", "r²SCAN+U single point with band energies, 3 runs (36 atoms, spin-polarised): from 38 s (16 k-points, bands at 12 k-points) to 80 s (96 k-points, bands at 15 k-points) on 16 vCPUs (Intel Xeon), summing to 3.1 min.", "r²SCAN+U+SOC single point with band energies (36 atoms, 16 k-points, bands at 12 k-points): 6.5 min on 16 vCPUs (Intel Xeon).", "Together these used 4.4 vCPU-hours."]}}